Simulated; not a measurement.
{"subject": "a clean grain boundary", "material": "Ta (bcc)", "boundary": "Σ21 (4-21)[11-2] symmetric tilt boundary", "method": "Plane-wave PAW DFT in our DFT code, at 0 K, without vibrations or spin–orbit coupling. The cell is a periodic bicrystal of 76 atoms, with two equivalent boundaries about 14 Å apart. r²SCAN relaxed its atoms (to 0.01 eV/Å, from a shaken start in place of the program's test for saddles) and its third vector, with the other two held at r²SCAN's bulk lattice. The boundary's energy is the bicrystal's excess over the perfect crystal, on the same k-points in the plane. The work of separation is the energy to part one boundary into two faces in the same repeat, so it has no plastic work and no larger reconstruction. The faces are as the cut leaves them, and may keep part of the boundary. r²SCAN relaxed the faces on a coarser mesh, and their energy is on the bicrystal's. The values in PBEsol and RPBE are single points on r²SCAN's structures, scaled evenly to each method's own bulk volume. The bicrystal's mesh has 72 k-points, a Gaussian smearing of 0.15 eV is extrapolated to none, and the smooth cutoff's middle is 450 eV in r²SCAN, 450 eV in PBEsol and 450 eV in RPBE. The search for lower electronic states was on for these energies.", "search": "Potentials only proposed the structures. 943 trials, many with annealing, varied the grains' slide and the boundary's number of atoms, in repeats of up to 2 coincidence cells. Most ran on the learned potential NEP89, and the learned potential PET-MAD ranked the best. The first two searches, which were independent, ended on the same energy. r²SCAN relaxed 6 candidates, and this is the lowest that ended soundly, or the simplest within 0.003 J/m² plus 0.7% of it. The cut is the weakest that the potential found among 56 flat and wavy ones.", "lab_check": "This sort missed its lab check, of clean boundaries in metals. The median of three of our higher-energy boundaries stood for a polycrystal. The energies were measured hot, and ours are at 0 K. Works of separation are unchecked.", "our_tests": "These are of samples from all our crystals. Of 62 boundaries searched again, about three times as long and from other seeds, 4 fell by 3 to 5% in energy and no other by over 1%. In 30, grains 1.7 times as thick changed the energy by 1.3% on average (at most 6.5%), and the excess volume by 0.03 Å (10% of its mean). Relaxing 13 again, with no symmetry and the program's own tolerances and test for saddles, left 12 within 0.5%, while one grain of the other transformed. On six, VASP's r²SCAN was within 3% of our DFT code's in the work of separation, and in the energy within 4%, or 0.003 J/m² for a twin of 0.02.", "geometry": {"relation": "The upper grain is the lower one turned by 180° about the boundary's normal.", "disorientation_deg": 44.4, "lower_grain's_directions": {"x": "[11-2]", "y": "[132]"}, "r²SCAN_lattice_constants_A": [3.305, 3.305, 3.305], "in_series": ["symmetric tilt about [11-2], at 44.4° (the tilt angle, which is 0° on (1-10))"]}, "boundary_energy_J_m2": {"r²SCAN": 1.477, "PBEsol": 1.502, "RPBE": 1.367}, "work_of_separation_J_m2": {"r²SCAN": 4.24, "PBEsol": 4.34, "RPBE": 3.61}, "agreement": "The methods agree on the sign of the boundary's energy, and span 9% of r²SCAN's value. The methods agree on the sign of the work of separation, and span 17% of r²SCAN's value.", "r²SCAN_plain_faces": {"about": "r²SCAN relaxed the perfect crystal's slab, 14 Å thick or more and in its smallest repeat, at the flat cut on this plane that the potential found weakest. Where the grains' planes differ, it's the mean of their two slabs. The work to those faces is the work of that cleaving less the boundary's energy.", "work_of_cleaving_the_perfect_crystal_J_m2": 5.72, "work_of_separation_to_those_faces_J_m2": 4.24}, "r²SCAN_form": {"about": "A bond joins atoms within 3.99 Å. An atom is disturbed if its nearest shells, of twelve or more atoms, lie, as a root mean square, over a tenth of the shortest bond from their places in either grain. A hole's radius is the distance from its middle to the nearest nucleus. Counts are for one boundary.", "excess_volume_A3_per_A2": 0.23, "repeat_in_coincidence_cells": 1, "repeat's_area_A2": 50.1, "the_boundary's_plane_is": "no mirror or glide plane", "disturbed_atoms_per_nm2": 30.0, "net_bonds_missing_per_nm2": 8.0, "bonds_cut_in_separation_per_nm2": 49.9, "shortest_distances_A": {"bicrystal": {"Ta–Ta": 2.57}, "bulk": {"Ta–Ta": 2.86}}, "roomiest_hole's_radius_A": {"bicrystal": 2.29, "bulk": 1.85}}, "r²SCAN_sites": {"about": "The 12 most disturbed of the boundary's unlike sites, and then the bulk's.", "columns": ["element", "height_over_the_boundary_A", "in_each_repeat", "bonds", "shortest_bond_A", "mean_bond_A", "voronoi_volume_A3", "bader_charge_e"], "rows": [["Ta", -0.18, 1, 12, 2.57, 3.02, 17.9, -0.33], ["Ta", -0.26, 1, 13, 2.71, 3.01, 18.0, -0.1], ["Ta", 1.11, 1, 12, 2.59, 3.01, 18.2, -0.3], ["Ta", -0.29, 1, 15, 2.85, 3.2, 20.5, 0.22], ["Ta", -0.66, 1, 15, 2.8, 3.22, 20.6, 0.16], ["Ta", -1.39, 1, 13, 2.59, 3.04, 18.5, 0.02], ["Ta", 2.05, 1, 12, 2.65, 2.98, 17.9, -0.17], ["Ta", -1.8, 1, 14, 2.82, 3.14, 19.5, 0.05], ["Ta", 1.13, 1, 14, 2.73, 3.1, 18.4, -0.04], ["Ta", -1.61, 1, 14, 2.73, 3.08, 18.4, 0.0], ["Ta", 1.28, 1, 14, 2.79, 3.14, 19.7, 0.05], ["Ta", -2.55, 1, 13, 2.57, 3.01, 17.5, -0.17], ["Ta", "bulk", null, 14, 2.86, 3.05, 18.0, 0.0]]}, "r²SCAN_other_forms": [{"repeat_in_coincidence_cells": 1, "boundary_energy_J_m2": 1.48, "excess_volume_A3_per_A2": 0.24}, {"repeat_in_coincidence_cells": 2, "boundary_energy_J_m2": 1.502, "excess_volume_A3_per_A2": 0.22}], "r²SCAN_structure": {"about": "The relaxed bicrystal, in Cartesian Å. One boundary lies at z = 13.93, and the other at about 0.", "cell": [[4.048, -6.183, 0.0], [4.048, 6.183, 0.0], [0.0, 0.0, 27.856]], "atoms": ["Ta 1.58 0.75 1.11", "Ta 4.51 1.63 1.13", "Ta 3.14 -3.70 1.28", "Ta 5.73 -2.78 2.05", "Ta 4.50 4.32 2.22", "Ta 3.25 -1.09 2.48", "Ta 5.98 -0.12 2.74", "Ta 4.54 -5.41 3.46", "Ta 3.26 1.60 3.65", "Ta 5.92 2.50 3.95", "Ta 4.55 -2.75 4.42", "Ta 3.23 4.28 4.73", "Ta 1.89 -1.05 5.10", "Ta 4.58 -0.12 5.41", "Ta 7.26 0.75 5.85", "Ta 1.91 1.63 6.19", "Ta 4.60 2.52 6.53", "Ta 3.23 -2.77 6.90", "Ta 5.94 -1.87 7.23", "Ta 4.60 5.17 7.62", "Ta 3.24 -0.13 7.98", "Ta 5.95 0.77 8.36", "Ta 4.60 -4.53 8.71", "Ta 3.27 2.54 9.03", "Ta 1.90 -2.75 9.46", "Ta 4.59 -1.83 9.76", "Ta 7.32 -0.99 10.13", "Ta 1.90 -0.15 10.52", "Ta 4.60 0.83 10.90", "Ta 3.30 -4.55 11.21", "Ta 1.95 2.47 11.38", "Ta 4.47 3.46 12.13", "Ta 3.12 -1.82 12.31", "Ta 5.88 -1.01 12.54", "Ta 0.74 -0.13 13.27", "Ta 3.51 0.89 13.64", "Ta 6.22 1.74 13.67", "Ta 5.00 -3.57 13.74", "Ta 6.52 -0.75 15.04", "Ta 3.59 -1.63 15.05", "Ta 4.96 3.70 15.21", "Ta 2.37 2.78 15.98", "Ta 3.60 -4.32 16.15", "Ta 4.85 1.09 16.41", "Ta 2.12 0.12 16.67", "Ta 3.56 5.41 17.38", "Ta 4.84 -1.60 17.58", "Ta 2.18 -2.50 17.88", "Ta 3.55 2.75 18.35", "Ta 4.86 -4.28 18.66", "Ta 6.20 1.05 19.03", "Ta 3.51 0.12 19.34", "Ta 0.84 -0.75 19.78", "Ta 6.19 -1.63 20.11", "Ta 3.49 -2.52 20.46", "Ta 4.87 2.77 20.83", "Ta 2.16 1.87 21.16", "Ta 3.50 -5.17 21.55", "Ta 4.85 0.13 21.91", "Ta 2.15 -0.77 22.29", "Ta 3.49 4.53 22.64", "Ta 4.82 -2.54 22.96", "Ta 6.19 2.75 23.39", "Ta 3.50 1.83 23.69", "Ta 0.78 0.99 24.06", "Ta 6.19 0.15 24.45", "Ta 3.49 -0.83 24.83", "Ta 4.80 4.55 25.13", "Ta 6.15 -2.47 25.31", "Ta 3.62 -3.46 26.06", "Ta 4.98 1.82 26.24", "Ta 2.21 1.01 26.46", "Ta 7.36 0.13 27.20", "Ta 4.59 -0.89 27.57", "Ta 1.87 -1.74 27.60", "Ta 3.09 3.57 27.67"]}, "notes_on_the_results": {"doubts": ["In r²SCAN the cleaved cell is spin-polarised."]}, "run_times": ["search for the boundary's low forms, on the learned potential NEP89 (in LAMMPS) and the learned potential PET-MAD, 2 runs: 251 to 284 s each on 16 vCPUs (Intel Xeon).", "r²SCAN relaxation of the bulk, in our DFT code (1 atoms): 16 s on 16 vCPUs (AMD EPYC).", "r²SCAN relaxation of one form of the boundary, with single points of it and of the perfect crystal, in our DFT code, 3 runs (70 to 76 atoms): 597 to 892 s each on 16 vCPUs (Intel Xeon, Intel Xeon 6975P-C).", "r²SCAN relaxation of one form of the boundary, with single points of it and of the perfect crystal, in our DFT code, 3 runs (138 to 142 atoms): 536 to 2,085 s each on 32 vCPUs (Intel Xeon).", "r²SCAN single points of the bicrystal and the perfect crystal, in our DFT code, 3 runs (70 to 142 atoms): 63 to 126 s each on one H100.", "search for the weakest cut, on the learned potential PET-MAD (76 atoms): 50 s on 16 vCPUs (AMD EPYC).", "r²SCAN relaxation and single point of the cleaved cell, in our DFT code, 2 runs (39 to 76 atoms): 99 to 209 s each on one H100.", "PBEsol relaxation of the bulk, in our DFT code (1 atoms): 15 s on 16 vCPUs (AMD EPYC).", "PBEsol single points of the bicrystal and the perfect crystal, in our DFT code (76 atoms): 50 s on one H100.", "PBEsol single point of the cleaved cell, in our DFT code (76 atoms): 40 s on one H100.", "RPBE relaxation of the bulk, in our DFT code (1 atoms): 19 s on 16 vCPUs (AMD EPYC).", "RPBE single points of the bicrystal and the perfect crystal, in our DFT code (76 atoms): 45 s on one H100.", "RPBE single point of the cleaved cell, in our DFT code (76 atoms): 37 s on one H100.", "search for the perfect crystal's weakest flat cut, on the learned potential PET-MAD (39 atoms): 24 s on 8 vCPUs (Intel Xeon)."]}